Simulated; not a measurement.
{"formula": "BaTiO3", "space_group": "Pm-3m", "property": "relaxed structure and ground state", "method": {"name": "revPBE", "program": "dft", "in_general": "The crystal is relaxed with density functional theory in a plane-wave PAW code, using revPBE, a GGA functional, with spin. DFT starts from a learned potential's guess (PET-MAD or PET-OMat) where that lies near the starting structure, and from the starting structure too where the guess goes far. A few collinear magnetic orders are tried wherever a moment survives, and the relaxation keeps the starting symmetry unless such an order lowers it. All this is at 0 K, for perfectly ordered crystals, without zero-point energy, spin–orbit coupling, a Hubbard U or long-range dispersion forces."}, "values": {"volume_Å3_per_atom": 13.24, "density_g_per_cm3": 5.85, "formation_energy_eV_per_atom": -2.91, "band_gap_eV": 1.76, "least_direct_gap_eV": 1.9, "magnetic_order": "none"}, "structure": {"cell": {"a": 4.045}, "sites": [["Ba", "1a", 0, 0, 0], ["Ti", "1b", 0.5, 0.5, 0.5], ["O", "3c", 0, 0.5, 0.5]], "relaxed_in": "revPBE", "starting_structure": "a calculated one from the Materials Project", "before_relaxation": {"space_group": "Pm-3m", "cell": {"a": 3.993}, "sites": [["Ba", "1a", 0, 0, 0], ["Ti", "1b", 0.5, 0.5, 0.5], ["O", "3c", 0, 0.5, 0.5]]}}, "measured": ["Measured at 298 K, in space group P4mm: a = 3.990 Å and c = 4.023 Å (Aimi et al., Journal of the Ceramic Society of Japan, 2020; COD 1559964). The relaxed volume is 3.3% larger. The relaxed crystal is more symmetric than the measured one: its cell's shape differs by strains of up to 0.6%, and its atoms are displaced by up to 0.11 Å."], "notes_on_the_results": {"notes": ["Relaxed BaTiO₃: space group Pm-3m, 5 atoms in the primitive cell, 13.24 Å³ per atom, 5.85 g/cm³", "Neighbours: Ba has 12 O at 2.86 Å [BaO₁₂ cuboctahedron]. Ti has 6 O at 2.02 Å [TiO₆ octahedron]. O has 2 Ti at 2.02 Å (180° apart) and 4 Ba at 2.86 Å. The shortest Ba–Ti distance is 3.50 Å.", "Formation energy: −2.910 eV per atom, from bcc Ba (space group Im-3m), hcp Ti (space group P6_3/mmc) and O₂ molecules.", "Magnetism: no moments survive from a start with parallel spins.", "Band gap (revPBE): 1.76 eV, indirect, from R to Γ. The least direct gap is 1.90 eV, at Γ."]}, "run_times": {"this_calculation": ["The learned potential PET-MAD, first guess at the structure, which DFT may not use (5 atoms): 10 s on 4 vCPUs (AMD EPYC).", "revPBE single point, 2 runs (5 atoms): 2 s (9×9×9 k-mesh) and 5 s (128 k-points, spin-polarised) on 4 vCPUs (AMD EPYC).", "revPBE relaxation (5 atoms, 128 k-points, 3 steps): 5 s on 4 vCPUs (AMD EPYC).", "revPBE single point with band energies, 2 runs (5 atoms, 128 k-points): 1 s (bands at 4 k-points) and 2 s (bands at 49 k-points) on 4 vCPUs (AMD EPYC).", "Together these used 1.7 vCPU-minutes."]}}